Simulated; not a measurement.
{"formula": "Nb5GaSn2", "space_group": "I4/mcm", "property": "optical response and colour of a metal", "method": {"name": "r²SCAN", "program": "dft", "known_error": "In our tests on 21 metals, its reflectance near 633 nm missed the measured one by 4 percentage points in the median, but by 19 to 28 in copper, TiN and AuAl₂, and in an earlier test by 38 in VN."}, "notes": ["The spectrum is that of independent particles, without local fields or spin–orbit coupling. The free electrons' damping isn't calculated, but taken as 0.1 eV. The transitions between bands are smeared by 0.1 eV, and their lifetimes, which would smooth peaks and dips, are left out.", "A reflectance is a flat surface's at normal incidence, and the colour is that of its mirror reflection in daylight. They and ε are means over polarisations. The film is free-standing and has that mean ε, and the sunlight is AM1.5G. The sphere is far smaller than the wavelength, and a value for a range is a mean over photon energy.", "The lowest plasmon is taken as the first energy at which ε₁ rises through zero with an ε₂ under 2, or under 5 if that zero is sharp. The strongest peak of energy loss can lie far higher. Over 8 eV ε₁ often grazes zero, so the plasmon can be many eV wide, and another zero could have counted. Its energy hasn't been tested against measurement."], "structure": {"cell": {"a": 10.675, "c": 5.154}, "sites": [["Nb", "4b", 0, 0.5, 0.25], ["Nb", "16k", 0.0711, 0.217, 0], ["Ga", "4a", 0, 0, 0.25], ["Sn", "8h", 0.1685, 0.6685, 0]], "relaxed_in": "r²SCAN", "starting_structure": "a measured one from the Crystallography Open Database"}, "values": {"unscreened_plasma_energy_of_free_electrons_eV": 2.93, "least_unscreened_plasma_energy_over_polarisations_eV": 2.45, "polarisation_of_plasmon_and_onset": "along c", "lowest_plasmon_eV": 19.62, "interband_onset_eV": null, "reflectance_percent": {"450 nm": 49, "550 nm": 53, "633 nm": 54, "650 nm": 54}, "permittivity_at_633_nm": {"ε1": 2.9, "ε2": 22}, "interband_ε2": {"0.5 eV": 67, "0.75 eV": 48, "1 eV": 36, "1.25 eV": 30, "1.5 eV": 28, "2 eV": 22, "3 eV": 16, "5 eV": 7.9}, "colour_CIELAB": {"L*": 78, "a*": 0, "b*": 3, "C*": 3}, "sunlight_absorbed_by_an_opaque_piece_percent": 43, "daylight_through_a_10_nm_film_percent": 21, "width_of_hyperbolic_range_eV": 0.0, "absorption_of_a_small_sphere_in_water_um2_per_um3": {"400 to 700 nm": 13, "700 to 1350 nm": 4.7}, "mean_interband_ε2_from_800_to_2500_nm": 40}, "ground_state": {"method": "r²SCAN", "program": "dft", "energy_above_hull_meV_per_atom": 0, "magnetic_order": "none"}, "notes_on_the_results": {"notes": ["The free electrons' plasma energy is 2.93 eV (2.4 across c and 3.7 along c). The plasmon is given for light polarised along c, where the crystal conducts best. That polarisation's ε₁ first rises through zero at 2.07 eV, but with an ε₂ of 19 that is too damped to count as a plasmon. The lowest zero that is sharp, or has little loss, is the plasmon at 19.62 eV.", "For light polarised along c, the ε₂ of the transitions between bands is already over 1 at 0.3 eV, the lowest energy that is looked at, so no onset is given. A clear window, in which it stays under 1 just above the plasmon, is looked for only where the plasmon lies under 5 eV.", "At 633 nm, by axis, ε is 5.0 + 23i across c and −1.5 + 21i along c. Depending on the polarisation, it reflects 53% across c and 56% along c, a contrast of 2 points by the unrounded values.", "The absorption of a small sphere of it in water has no strong, clear peak between 0.5 and 5 eV, but rises to 60 μm² per μm³ by 5 eV. The sphere's plasmon needs ε₁ near −3.5 and a small ε₂.", "From 0.75 eV to 2.07 eV, ε₁ is negative for one polarisation and positive for another, and that is the widest of several such stretches. But to count as hyperbolic it has to be larger in size than ε₂ in both, and no such range is 0.05 eV wide. Within that stretch it comes nearest at 1.13 eV, where ε is 4.8 + 30i across c and −6.0 + 37i along c."]}, "run_times": {"this_property": ["r²SCAN single point with independent-particle optics (16 atoms, 192 k-points, 136 empty bands): 60 min on 4 vCPUs (AMD EPYC)."]}}